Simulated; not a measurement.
{"formula": "La4NiAl3O12", "space_group": "I4/mmm", "property": "effective masses", "method": {"name": "r²SCAN+U without spin–orbit coupling or phonons, as the bare bands' conductivity masses, averaged over each edge's carriers at 300 K", "program": "The DFT code and BoltzTraP2 26.3.1"}, "notes": ["A carrier's mass is the harmonic mean over directions.", "The distance to the next band is the least at one k-point, among the states within 0.1 eV of the edge.", "The moments are held in their order, which a real crystal may have lost at 300 K. Another order, even of nearly the same energy, can halve or double a heavy mass.", "Values are capped at 50 mₑ. A heavier mass is only rough, and the interpolation's noise can make it far too light.", "The calculated cell is nearly 8 copies of a smaller one. That folds the bands, so the next band can be the same one, brought from another wavevector.", "These masses can depend strongly on the U, and with the same U two codes differed by a quarter in one of our tests. Real carriers in such a crystal may hop as small polarons, which are left out.", "The remaining notes are on the crystal's structure and ground state.", "In our tests on oxides, the gap in r²SCAN with a U missed measured ones by 0.5 eV on average, and was about as often too wide as too narrow.", "r²SCAN+U can choose the wrong magnetic order, or give one to a crystal that really has none.", "With a U, an order of the d orbitals can distort a crystal far more than it really does."], "caution": "Some of these results are doubtful; see the notes after them.", "values": {"electron_mass_mₑ": 5.6, "electron_masses_by_direction_mₑ": {"in the ab plane": 8.8, "along c": 3.3}, "electron_density_of_states_mass_mₑ": 5.0, "effective_density_of_conduction_states_at_300_K_per_cm3": 2.8e+20, "distance_to_the_next_conduction_band_of_its_spin_eV": 1.51, "hole_mass_mₑ": 2.2, "hole_masses_by_direction_mₑ": {"in the ab plane": 1.5, "along c": "over 50"}, "hole_density_of_states_mass_mₑ": 3.2, "effective_density_of_valence_states_at_300_K_per_cm3": 1.5e+20, "distance_to_the_next_valence_band_of_its_spin_eV": 0.68}, "structure": {"cell": {"a": 7.637, "c": 7.517}, "sites": [["La", "8f", 0.25, 0.25, 0.25], ["Ni", "2a", 0, 0, 0], ["Al", "2b", 0, 0, 0.5], ["Al", "4c", 0, 0.5, 0], ["O", "4d", 0, 0.5, 0.25], ["O", "4e", 0, 0, 0.2464], ["O", "8i", 0.2571, 0, 0], ["O", "8j", 0.253, 0.5, 0]], "relaxed_in": "r²SCAN+U (U = 2.4 eV on Ni)", "starting_structure": "a calculated one from the Alexandria database"}, "ground_state": {"method": "r²SCAN+U", "program": "dft", "energy_above_hull_meV_per_atom": 34, "magnetic_order": "antiferromagnetic", "kind_of_order_is_decided_in_this_method": false}, "notes_on_the_results": {"notes": ["Holes: 1.46 mₑ in the ab plane and 190 along c, with a harmonic mean of 2.19. Their density-of-states mass, with all bands and valleys, is 3.25 mₑ. At the edge's own wavevector, the next band of its spin lies 0.87 eV lower. Among the states within 0.1 eV of the edge, that vertical distance falls to about 0.68 eV.", "The gap of these bands, 0.73 eV, is well under HSE06's, 2.24, but HSE06 can overstate the gaps of such compounds, so either may be the nearer.", "The remaining notes are on the crystal's structure and ground state.", "The crystal's relaxation began in space group Im-3m with 20 atoms in the primitive cell, and didn't keep that symmetry.", "The magnetic order is undecided, since the lowest states are too close to rank with confidence."], "on_the_method": {"known_error": "We have no test on magnets or on bands as narrow as its electrons', whose masses depend strongly on the functional and the U, and whose real carriers often hop as small polarons."}}, "run_times": {"this_property": ["r²SCAN+U single point with band energies, 5 runs (40 atoms, 96 k-points, spin-polarised): from 30 s (bands at 24 k-points) to 2.7 min (bands at 320 k-points) on 16 vCPUs (AMD EPYC), summing to 7.5 min.", "BoltzTraP2, band interpolation and Boltzmann transport (40 atoms, 4 bands, 176 irreducible k-points): 4 s on 4 vCPUs (AMD EPYC).", "Together these used 2.0 vCPU-hours."]}}